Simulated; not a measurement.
{"formula": "Mg14ZnAlO16", "space_group": "Pmmm", "property": "plasma frequency and Fermi velocity", "method": {"name": "r²SCAN", "program": "The DFT code and BoltzTraP2 26.3.1", "known_error": "In our tests on 28 metals, its plasma frequencies missed the measured ones by 13% in the median and were mostly too high, most of all in the magnets Fe and FeSn, at 1.7 and 2.6 times the measured."}, "caution": "Some of these results are doubtful; see the notes after them.", "values": {"plasma_frequency_eV": null, "rms_fermi_velocity_1e5_m_per_s": null, "resistivity_times_mean_free_path_1e-16_ohm_m2": null}, "structure": {"cell": {"a": 4.202, "b": 8.471, "c": 8.507}, "sites": [["Mg", "1a", 0, 0, 0], ["Mg", "1c", 0, 0, 0.5], ["Mg", "2o", 0.5, 0.2493, 0], ["Mg", "2p", 0.5, 0.2496, 0.5], ["Mg", "2s", 0.5, 0, 0.2488], ["Mg", "2t", 0.5, 0.5, 0.2483], ["Mg", "4u", 0, 0.25, 0.2472], ["Zn", "1e", 0, 0.5, 0], ["Al", "1g", 0, 0.5, 0.5], ["O", "1b", 0.5, 0, 0], ["O", "1d", 0.5, 0, 0.5], ["O", "1f", 0.5, 0.5, 0], ["O", "1h", 0.5, 0.5, 0.5], ["O", "2m", 0, 0.2344, 0], ["O", "2n", 0, 0.2628, 0.5], ["O", "2q", 0, 0, 0.257], ["O", "2r", 0, 0.5, 0.2854], ["O", "4v", 0.5, 0.2508, 0.2515]], "relaxed_in": "r²SCAN", "starting_structure": "a calculated one from the Alexandria database"}, "ground_state": {"method": "r²SCAN", "program": "dft", "energy_above_hull_meV_per_atom": 110, "magnetic_order": "none"}, "notes_on_the_results": {"notes": ["BoltzTraP2 interpolated the bands from 324 irreducible k-points. The sums over the Fermi surface are at 300 K, without spin–orbit coupling. The plasma frequency is Drude's, unscreened. All electrons are taken to have one mean free path λ, which isn't calculated. Correlations that make electrons heavier are left out. The figures below failed a check, so they are only a guide, and aren't given as values.", "The plasma frequency is 2.65 eV along a, 0.27 along c and 0.24 along b, with a root mean square of 1.55. The root-mean-square velocity is 6.71 × 10⁵ m/s. On their own k-mesh, these sums have 0.019 states per eV and atom at the Fermi level.", "The resistivity times λ is 46.9 × 10⁻¹⁶ Ω m² along a, 4500 along c and 5800 along b, with a harmonic mean of 138. A product of over 999 isn't given as a value, since it is only rough, and the k-mesh's noise can make it far too low.", "With under 0.02 states per eV and atom at the Fermi level the sums are unsure, since the k-meshes may miss or misjudge such small pockets of carriers.", "The remaining notes are on the crystal's structure and ground state.", "Learned potentials relaxed some other structures of this formula and put them higher, and DFT didn't calculate them, so one may still be lower.", "The ground state's Fermi level lies about 1.3 eV above a gap of about 3.8 eV, with 1 electron between them for every 32 atoms."]}, "run_times": {"this_property": ["r²SCAN single point with band energies, 5 runs (32 atoms, 160 k-points): from 14 s (bands at 60 k-points) to 33 s (bands at 320 k-points) on 16 vCPUs (AMD EPYC), summing to 2.2 min.", "BoltzTraP2, band interpolation and Boltzmann transport, 3 runs (32 atoms, 1 band): from 2 s (60 irreducible k-points) to 3 s (324 irreducible k-points) on 4 vCPUs (Intel Xeon), summing to 7 s.", "Together these used 35 vCPU-minutes."]}}